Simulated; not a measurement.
{"formula": "NiCrTe4", "space_group": "P2/m", "property": "one free layer's structure and bands, and the energy to peel it off the crystal", "method": {"name": "r²SCAN+rVV10", "program": "dft", "known_error": "Layers with moments or a Hubbard U are all but untested against measurement, and in our tests of r²SCAN+rVV10 on others its exfoliation energies lay within the wide scatter of measurements for three crystals and 35% under the one measurement for a fourth, and of gapless layers only graphene has been compared, whose work function it put 0.3 eV too low."}, "notes": ["Energies are for each Å² that the layer has in the crystal.", "The layer's values leave out spin–orbit coupling.", "The free layer keeps the order of spins that it has within the crystal, and no other was tried.", "r²SCAN can give a metal moments that the real one lacks, so the layer's may be false, and so may the bands that it has with them.", "The shortest contact between the crystal's layers is Te–Te.", "The layer was relaxed with about 14 Å of vacuum between its images, keeping its symmetry, and wasn't tested for distortions or unstable vibrations. Its cell is converged to about 0.3% by its stress, with any steps made between relaxations in fixed cells.", "The space group and the ground state are the bulk crystal's, as are the sizes of the errors in the later notes, though their warnings about the method hold for the layer too.", "The remaining notes are on the crystal's structure and ground state.", "r²SCAN+rVV10 can give a metal moments that are too large, or that the real one lacks, and can choose the wrong order."], "caution": "Some of these results are doubtful; see the notes after them.", "values": {"exfoliation_energy_meV_per_Å2": 29.3, "exfoliation_energy_meV_per_atom": 127, "exfoliation_energy_without_relaxing_the_layer_meV_per_Å2": 38.0, "layer_band_gap_eV": 0.0, "layer_states_at_fermi_level_per_eV_per_atom": 0.21, "layer_work_function_eV": 5.15, "layer_magnetic_order": "antiferromagnetic", "layer_thickness_between_outermost_nuclei_Å": 3.18, "layer_strain_when_freed_percent": {"least": -5.4, "greatest": -3.8}, "layer_spacing_in_the_crystal_Å": 5.65, "shortest_contact_between_layers_Å": 3.47}, "structure": {"free_layer": {"layer_group_in_its_standard_setting": "p2/m11", "cell": {"a": 3.691, "b": 12.85, "gamma": 90.0}, "columns": ["element", "x", "y", "height_Å", "moment_within_its_sphere_μB"], "atoms": [["Ni", 0.0, 0.0, 0.0, 0.0], ["Ni", 0.0, 0.5, 0.0, 0.0], ["Cr", 0.5, 0.25, 0.0, 2.94], ["Cr", 0.5, 0.75, 0.0, -2.94], ["Te", 0.0, 0.1612, -1.591, -0.12], ["Te", 0.0, 0.6612, -1.591, 0.12], ["Te", 0.5, 0.4237, -1.483, -0.04], ["Te", 0.5, 0.9237, -1.483, 0.04], ["Te", 0.5, 0.0763, 1.483, -0.04], ["Te", 0.5, 0.5763, 1.483, 0.04], ["Te", 0.0, 0.3388, 1.591, -0.12], ["Te", 0.0, 0.8388, 1.591, 0.12]], "relaxed_in": "r²SCAN+rVV10"}, "bulk_crystal": {"cell": {"a": 5.65, "b": 3.903, "c": 6.679, "beta": 90.47}, "sites": [["Ni", "1a", 0, 0, 0], ["Cr", "1f", 0, 0.5, 0.5], ["Te", "2m", 0.2632, 0, 0.3333], ["Te", "2n", 0.2315, 0.5, 0.8508]], "relaxed_in": "r²SCAN+rVV10", "starting_structure": "a calculated one from the Alexandria database"}}, "ground_state": {"method": "r²SCAN+rVV10", "program": "dft", "energy_above_hull_meV_per_atom": 23, "magnetic_order": "antiferromagnetic"}, "notes_on_the_results": {"notes": ["The cell given is the layer's magnetic one, with 2 times the area of its chemical cell.", "The layer's energy falls unusually far as it relaxes. That may mean that its electrons have settled in another state than the crystal's, and then its values are false."]}, "run_times": {"this_property": ["r²SCAN+rVV10 single point, 12 runs (12 atoms, spin-polarised): from 34 s (70 k-points, cell with vacuum) to 3.0 min (840 k-points) on 16 vCPUs (AMD EPYC), summing to 18 min.", "r²SCAN+rVV10 relaxation in a fixed cell, 7 runs (12 atoms, 70 k-points, spin-polarised, cell with vacuum): from 34 s (4 steps) to 54 s (5 steps) on 16 vCPUs (AMD EPYC), summing to 5.1 min.", "r²SCAN+rVV10 single point with band energies (12 atoms, 75 k-points, bands at 104 k-points, spin-polarised, cell with vacuum): 88 s on 16 vCPUs (AMD EPYC).", "Together these used 6.5 vCPU-hours."]}}